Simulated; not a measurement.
{"formula": "CrNi7", "space_group": "P-6m2", "property": "relaxed structure and formation energy", "method": {"name": "r²SCAN", "program": "dft", "known_error": "On magnetic metals in our tests, it missed measured formation enthalpies by 0.08 eV per atom and volumes by 2% on average. Its competing phases and elements may have used any of our builds. Put on one zero, their energies agreed within 0.13 meV per atom in nine of ten, but about one magnetic run in fifty ended in another state."}, "notes": ["A learned potential took the relaxation's first steps, and DFT finished it. No distortion of lower symmetry was looked for, except any that an order of spins or orbitals brings, so the crystal may be unstable against one.", "The hull is built from a list of measured and predicted phases of these elements, in the same method. Most of those were relaxed by a learned potential and then loosely by DFT, which in a few left the potential's cell as it was.", "In our tests the cohesive energies of 22 transition metals missed by 0.4 eV per atom on average, and a compound carries its elements' errors in proportion.", "The states at the Fermi level are averaged over about 0.1 eV.", "A label such as Ni1 counts that element's sites, in the structure's order.", "The formation energy is relative to antiferromagnetic bcc Cr and ferromagnetic fcc Ni.", "r²SCAN puts the magnetic metals Cr, Fe and Co too low in energy beside many of their compounds, so one that has been made can seem unstable, most of all where that element is among its competing phases. In our tests, the formation energies of CoSb, Co₂P, Zr₂Co, HfCo₂, FeGe, FeSi and Cr₃Si lay about 0.1 to 0.2 eV per atom above measured ones, but those of Pt's alloys with Cr or Fe (CrPt₃, FePt, FePt₃ and Fe₃Pt) lay about as far below.", "r²SCAN can give a metal moments that are too large, or that the real one lacks, and can choose the wrong order."], "caution": "Some of these results are doubtful; see the notes after them.", "structure": {"cell": {"a": 4.973, "c": 4.057}, "sites": [["Cr", "1a", 0, 0, 0], ["Ni", "1d", "1/3", "2/3", 0.5], ["Ni", "3j", 0.4987, 0.5013, 0], ["Ni", "3k", 0.8292, 0.1708, 0.5]], "relaxed_in": "r²SCAN", "before_relaxation": {"source": "a calculated one from the Alexandria database", "space_group": "P-6m2", "cell": {"a": 4.99, "c": 4.07}, "sites": [["Cr", "1a", 0, 0, 0], ["Ni", "1d", "1/3", "2/3", 0.5], ["Ni", "3j", 0.4996, 0.5004, 0], ["Ni", "3k", 0.8328, 0.1672, 0.5]]}}, "values": {"formation_energy_eV_per_atom": 0.058, "energy_above_hull_meV_per_atom": 58, "cohesive_energy_eV_per_atom": 4.45, "band_gap_eV": 0.0, "states_at_fermi_level_per_eV_per_atom": 1.33, "unenhanced_sommerfeld_coefficient_mJ_per_K2_per_mol_of_atoms": 3.14, "density_g_per_cm3": 8.85, "volume_Å3_per_atom": 10.86, "magnetic_order": "ferromagnetic", "kind_of_order_is_decided_in_this_method": true, "net_moment_μB_per_formula_unit": 7.64, "dimensions_of_bonding": 3, "is_polar": false, "nearest_neighbours_Å": {"Ni–Ni": 2.42, "Cr–Ni": 2.49}, "neighbours": {"Cr": "12 Ni (6 at 2.49 and 6 at 2.51 Å) [anticuboctahedron]", "Ni1": "12 Ni (6 at 2.48 and 6 at 2.49 Å) [anticuboctahedron]", "Ni2": "10 Ni (2 at 2.47, 6 at 2.48 and 2 at 2.51 Å) and 2 Cr at 2.49 Å [anticuboctahedron]", "Ni3": "10 Ni at 2.42 to 2.55 Å and 2 Cr at 2.51 Å [anticuboctahedron]"}, "lowest_mixture_of_other_formulas": [{"formula": "Ni", "share_of_atoms": 0.875}, {"formula": "Cr", "share_of_atoms": 0.125}], "energy_above_that_mixture_meV_per_atom": 58}, "notes_on_the_results": {"notes": ["Another structure of this formula, one from Alexandria in space group Fm-3m, lies 21 meV per atom below the crystal. That structure has a formation energy of 0.037 eV per atom and 10.8 Å³ per atom, and is listed with 8 atoms in its primitive cell. On its own mesh of k-points, that structure's gap is zero in r²SCAN."]}, "run_times": {"relaxation_and_ground_state": ["The learned potential PET-OMat, first guess at the structure, which DFT may not use (8 atoms): 9 s on 4 vCPUs (Intel Xeon).", "r²SCAN single point, 9 runs (8 atoms): from 6 s (441 k-points, light settings) to 54 s (1,200 k-points, spin-polarised) on 4 vCPUs (Intel Xeon), summing to 3.2 min.", "r²SCAN single point, 7 runs (spin-polarised): from 9 s (16 atoms, 245 k-points, light settings) to 3.7 min (32 atoms, 240 k-points) on 16 vCPUs (Intel Xeon), summing to 7.7 min.", "r²SCAN relaxation, 4 runs (spin-polarised): from 29 s (8 atoms, 576 k-points, 6 steps) to 3.4 min (32 atoms, 128 k-points, 5 steps) on 16 vCPUs (Intel Xeon), summing to 5.5 min.", "r²SCAN single point (16 atoms, 240 k-points, spin-polarised, light settings): 1.8 min on 16 vCPUs (AMD EPYC).", "r²SCAN single point with band energies (8 atoms, 1,200 k-points, bands at 209 k-points, spin-polarised): 43 s on 16 vCPUs (Intel Xeon).", "Together these used 4.4 vCPU-hours."]}}